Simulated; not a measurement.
{"formula": "BiInO3", "space_group": "Pnma", "property": "refractive index and optical absorption", "method": {"name": "r²SCAN with spin–orbit coupling, by independent particles, with the shift that would give HSE06's gap without the coupling, and without excitons, local fields or phonons", "program": "dft", "known_error": "In our tests it missed 15 measured gaps of compounds of Tl, Pb or Bi by 0.4 eV on average, mostly too low, and eight refractive indices were 4% too high."}, "notes": ["Each transition is smeared by 0.1 eV, which limits how well an onset is placed.", "The remaining notes are on the crystal's structure and ground state.", "A real form can lie above another if it is made at high pressure or temperature. DFT can also misrank two forms, as r²SCAN puts rutile above anatase, and hcp Co above bcc.", "With spin–orbit coupling a gap in r²SCAN is usually too narrow, so it needn't be nearer the real one than the gap without."], "structure": {"cell": {"a": 6.039, "b": 8.125, "c": 5.6}, "sites": [["Bi", "4c", 0.0409, 0.25, 0.4882], ["In", "4a", 0, 0, 0], ["O", "4c", 0.4548, 0.25, 0.6327], ["O", "8d", 0.1841, 0.5575, 0.67]], "relaxed_in": "r²SCAN", "starting_structure": "a calculated one from the Materials Project"}, "values": {"refractive_index_at_long_wavelengths": 2.37, "electronic_permittivity": 5.61, "refractive_index_at_589_nm": 2.49, "refractive_index_at_589_nm_by_polarisation": {"along a": 2.45, "along b": 2.5, "along c": 2.51}, "birefringence_at_long_wavelengths": 0.056, "birefringence_at_589_nm": 0.06, "abbe_number": 15, "onset_of_direct_absorption_at_1_per_μm_eV": 3.52, "onset_above_band_gap_eV": 0.12, "onset_of_direct_absorption_at_10_per_μm_eV": 3.76, "direct_absorption_at_589_nm_per_μm": 0, "efficiency_of_an_ideal_solar_cell_0.5_μm_thick_by_direct_absorption_percent": 1.1}, "ground_state": {"method": "r²SCAN", "program": "dft", "energy_above_hull_meV_per_atom": 36, "magnetic_order": "none"}, "notes_on_the_results": {"notes": ["Every transition is moved up by 0.70 eV, which without the coupling would make the least direct gap 3.81 eV, as in HSE06. The coupling narrows r²SCAN's least direct gap by 0.29 eV, to 2.82 eV, which the shift makes 3.52 eV. It narrows r²SCAN's band gap by 0.28 eV, and the same change turns the 3.69 eV in HSE06 into 3.41 eV.", "The polarisations' onsets lie close together: their spread, from where one reaches 1 per μm to where all do, is 0.08 eV.", "Up to 11 eV, the mean ε₂, smoothed, has peaks of 6.2 at 4.5 eV, 7.7 at 5.7 eV and 6.1 at 7.2 eV.", "Without the coupling, by the same functional and shift, absorption would reach 1 per μm at 3.92 eV, which is 0.23 eV above its band gap of 3.69 eV; the spread between polarisations would be 0.18 eV; the index at 589 nm would be 2.41; the Abbe number would be 19.1; a film's efficiency would be 0.1%.", "The remaining notes are on the crystal's structure and ground state.", "Another structure of this formula, one from the Materials Project in space group Pna2_1, lies 8 meV per atom below the crystal.", "Without spin–orbit coupling, a wide gap in r²SCAN of an oxide of Bi is typically within about 10% of the measured edge of absorption."]}, "run_times": {"this_property": ["r²SCAN single point (20 atoms, 36 k-points): 18 s on 4 vCPUs (Intel Xeon).", "HSE06 single point with band energies (20 atoms, 24 k-points, bands at 5 k-points): 98 s on 16 vCPUs (Intel Xeon).", "r²SCAN+SOC single point with band energies (20 atoms, 36 k-points, with a search for the band edges): 8.0 min on 16 vCPUs (Intel Xeon).", "r²SCAN+SOC single point with independent-particle optics (20 atoms, 90 k-points, 720-point k-mesh for the optics, 120 empty bands): 35 min on 16 vCPUs (AMD EPYC).", "r²SCAN single point with independent-particle optics (20 atoms, 90 k-points, 720-point k-mesh for the optics, 60 empty bands): 99 s on 16 vCPUs (AMD EPYC).", "r²SCAN single point with independent-particle optics (20 atoms, 72 k-points, 60 empty bands): 7.3 min on 4 vCPUs (AMD EPYC).", "Together these used 13 vCPU-hours."]}}